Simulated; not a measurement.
{"formula": "CoGa2Al6", "space_group": "P-62m", "property": "Bader charges", "method": {"name": "r²SCAN, with Bader's analysis of the density", "program": "our DFT code", "known_error": "In our tests on over 100 crystals, our DFT code's and VASP's mean charges of an element differed by 0.01 e in the median, and by about 0.3 e at most, in perchlorates, where our DFT code's match a calculation with all the electrons."}, "notes": ["Sites are numbered by element in the order of the structure's list, and are given only where an element's atoms differ by 0.05 e or more.", "A Bader charge is not an oxidation state: in a salt it's usually smaller, and in an alloy it also counts how the atoms share the space.", "Our own script averages the atoms' charges, and gives any maximum of the density on a bond between two like atoms of a non-metal or metalloid to those atoms.", "Electrons between the atoms, as in an electride, count as an atom's unless the density has a maximum there.", "The remaining notes are on the crystal's structure and ground state.", "r²SCAN puts the magnetic metals Cr, Fe and Co too low in energy beside many of their compounds, so one that has been made can seem unstable, most of all where that element is among its competing phases."], "structure": {"cell": {"a": 6.789, "c": 3.526}, "sites": [["Co", "1a", 0, 0, 0], ["Ga", "2d", "1/3", "2/3", 0.5], ["Al", "3f", 0.3628, 0, 0], ["Al", "3g", 0.755, 0, 0.5]], "relaxed_in": "r²SCAN", "starting_structure": "a calculated one from the Alexandria database"}, "values": {"mean_charges_e": {"Co": -4.48, "Ga": -1.8, "Al": 1.35}, "charges_of_unlike_sites_e": {"Al1": 1.13, "Al2": 1.57}, "mean_basin_volumes_Å3": {"Co": 29.7, "Ga": 25.5, "Al": 10.0}}, "ground_state": {"method": "r²SCAN", "program": "our DFT code", "energy_above_hull_meV_per_atom": 54, "magnetic_order": "none"}, "run_times": {"this_property": ["Our DFT code, r²SCAN single point with Bader charges (9 atoms, 896 k-points): 45 s on 4 vCPUs (AMD EPYC)."]}}